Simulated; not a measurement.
{"formula": "RbRu(NH3)6(ClO4)2Cl2", "space_group": "R-3", "property": "effective masses", "method": {"name": "r²SCAN+rVV10 without spin–orbit coupling or phonons, as the bare bands' conductivity masses, averaged over each edge's carriers at 300 K", "program": "The DFT code and BoltzTraP2 26.3.1"}, "notes": ["A carrier's mass is the harmonic mean over directions.", "The distance to the next band is the least at one k-point, among the states within 0.1 eV of the edge.", "A density-of-states mass is that of one band with both spins which would hold as many carriers.", "The moments are held in their order, which a real crystal may have lost at 300 K. Another order, even of nearly the same energy, can halve or double a heavy mass.", "Values are capped at 50 mₑ. A heavier mass is only rough, and the interpolation's noise can make it far too light.", "Coordinates of k are in the reciprocal axes of the conventional cell.", "The remaining notes are on the crystal's structure and ground state.", "Without a U, the gap in r²SCAN+rVV10 of a compound with moments on an open d shell can be several times too narrow.", "r²SCAN+rVV10 can choose the wrong magnetic order, or give one to a crystal that really has none."], "caution": "Some of these results are doubtful; see the notes after them.", "structure": {"cell": {"a": 7.05, "c": 27.145}, "sites": [["Rb", "3a", 0, 0, 0], ["Ru", "3b", 0, 0, 0.5], ["O", "6c", 0, 0, 0.3681], ["O", "18f", 0.0853, 0.2216, 0.7034], ["N", "18f", 0.0479, 0.5499, 0.1234], ["H", "18f", -0.0065, 0.683, 0.4447], ["H", "18f", 0.0431, 0.4632, 0.0929], ["H", "18f", 0.0855, 0.5502, 0.8554], ["Cl", "6c", 0, 0, 0.1226], ["Cl", "6c", 0, 0, 0.3148]], "relaxed_in": "r²SCAN+rVV10", "starting_structure": "a measured one from the Crystallography Open Database"}, "values": {"electron_mass_mₑ": "over 50", "electron_masses_by_direction_mₑ": {"in the ab plane": "over 50", "along c": "over 50"}, "electron_density_of_states_mass_mₑ": 20, "effective_density_of_conduction_states_at_300_K_per_cm3": 2.3e+21, "conduction_bottom_at": "zone-boundary point k = (0, 0.5, 1)", "distance_to_the_next_conduction_band_of_its_spin_eV": 3.16, "distance_to_the_conduction_bottom_of_the_other_spin_eV": 2.89, "hole_mass_mₑ": "over 50", "hole_masses_by_direction_mₑ": {"in the ab plane": "over 50", "along c": "over 50"}, "hole_density_of_states_mass_mₑ": 20, "effective_density_of_valence_states_at_300_K_per_cm3": 2.3e+21, "valence_top_at": "zone-boundary point k = (0, 0.5, 1)", "distance_to_the_next_valence_band_of_its_spin_eV": 0.0, "distance_to_the_valence_top_of_the_other_spin_eV": 0.46}, "ground_state": {"method": "r²SCAN+rVV10", "program": "dft", "energy_above_hull_meV_per_atom": 399, "magnetic_order": "ferromagnetic", "kind_of_order_is_decided_in_this_method": false}, "notes_on_the_results": {"notes": ["Electrons, whose edge lies at the zone-boundary point k = (0, 0.5, 1): 4600 mₑ in the ab plane and 2700 along c, with a harmonic mean of 3700. Their density-of-states mass, that of one band with both spins which would hold as many carriers as all their valleys do, is 20.2 mₑ. At the edge's own wavevector, the next band of its spin lies 3.18 eV higher. Among the states within 0.1 eV of the edge, that vertical distance falls to about 3.16 eV. The other spin's edge lies about 2.89 eV higher.", "Holes, whose edge lies at the zone-boundary point k = (0, 0.5, 1): 68 mₑ in the ab plane and 430 along c, with a harmonic mean of 94. Their density-of-states mass, that of one band with both spins which would hold as many carriers as all their valleys do, is 20.3 mₑ. At the edge's own wavevector, the next band of its spin lies 0.06 eV lower. Among the states within 0.1 eV of the edge, that vertical distance falls to zero. The other spin's edge lies about 0.46 eV lower.", "HSE06 puts the conduction bottom at zone-boundary point k = (0, 0, 1.5), so the electrons' masses may differ from these.", "HSE06 puts the valence top at zone-boundary point k = (0, 0, 1.5), so the holes' masses may differ from these.", "The gap of these bands, 0.95 eV, is well under HSE06's, 2.78, so their edges may be other states than the real ones, or have other shapes.", "The remaining notes are on the crystal's structure and ground state.", "The magnetic order is undecided, since the lowest states are too close to rank with confidence.", "The ground state leaves out spin–orbit coupling, which is strong on Ru, and can change or remove the moments, and with them the order and any gap."], "on_the_method": {"known_error": "We have no test on magnets or on bands as narrow as its electrons' and holes', whose masses depend strongly on the functional, and whose real carriers often hop as small polarons."}}, "run_times": {"this_property": ["r²SCAN+rVV10 single point with band energies, 4 runs (38 atoms, 128 k-points, spin-polarised): from 22 s (bands at 32 k-points) to 66 s (bands at 320 k-points) on 16 vCPUs (AMD EPYC), summing to 3.0 min.", "BoltzTraP2, band interpolation and Boltzmann transport (38 atoms, 5 bands, 35 irreducible k-points): 3 s on 4 vCPUs (AMD EPYC).", "Together these used 47 vCPU-minutes."]}}